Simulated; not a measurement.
{"formula": "Mo2Al13", "space_group": "P-1", "property": "orbital make-up of the electronic states", "method": {"name": "r²SCAN, with Löwdin's projections of the states", "program": "our DFT code", "known_error": "In our tests on 61 crystals, our DFT code and VASP agreed within 0.05 eV on a centre and 1 point on a share nine times in ten, but another choice of orbitals often changes a share by 10 to 60% of itself, and typically moves a centre by 0.1 eV, or by 0.3 for an early metal's d and 0.7 for a metal's p."}, "notes": ["Our DFT code projects the states on free atoms' orbitals, made orthogonal by Löwdin's method, and our own script averages over energy, so counts and shares are approximate.", "A shell's centre is the mean energy of the middle 80% of its filled states, over all its element's atoms, and its marks are the means around their 10% and 90% points. Its count includes its share of the bonds, so a formally empty shell has one too.", "Energies are from the Fermi level, and states are counted down to −17 eV. A shell may have gaps between its marks, so its centre is a mean and needn't be a level. Weight in a distant band can pull a mark far out, and the centre too.", "Densities of states are of both spins, and are converged to about 5%, except beside narrow peaks and in dips. Those at the Fermi level are averaged over about 0.1 eV, so beside a steep edge they take in its tail.", "The rest of the states lies in shells that aren't named, such as most elements' outer s, or in no orbital, as between the atoms. Most metals' empty p shells aren't projected on, so their neighbours' counts and shares take in part of that weight."], "structure": {"cell": {"a": 5.372, "b": 7.089, "c": 7.207, "alpha": 118.79, "beta": 92.42, "gamma": 94.32}, "sites": [["Mo", "2i", 0.2441, 0.8281, 0.652], ["Al", "1a", 0, 0, 0], ["Al", "2i", 0.073, 0.8771, 0.3095], ["Al", "2i", 0.0816, 0.4879, 0.6798], ["Al", "2i", 0.2502, 0.4667, 0.0263], ["Al", "2i", 0.3327, 0.3449, 0.3405], ["Al", "2i", 0.435, 0.8348, 0.0204], ["Al", "2i", 0.433, 0.1936, 0.6331]], "relaxed_in": "r²SCAN", "starting_structure": "a calculated one from the Alexandria database"}, "values": {"filled_shells": {"Mo 4d": {"electrons_per_atom": 5.8, "centre_eV": -2.11, "lower_mark_eV": -5.0, "upper_mark_eV": -0.7}, "Al 3p": {"electrons_per_atom": 2.1, "centre_eV": -4.21, "lower_mark_eV": -8.5, "upper_mark_eV": -1.1}}, "states_at_the_fermi_level_per_eV_per_atom": 0.24, "mean_states_per_eV_per_atom_in_ranges_from_the_fermi_level": {"−1.5 to 0 eV": 0.44, "−0.3 to 0 eV": 0.25, "0 to 0.3 eV": 0.24, "0 to 1.5 eV": 0.34}, "shares_at_the_fermi_level_percent": {"Al 3p": 50, "Mo 4d": 29, "the rest": 22}, "states_at_the_fermi_level_per_eV_per_atom_of_its_element": {"Mo 4d": 0.51, "Al 3p": 0.14}}, "ground_state": {"method": "r²SCAN", "program": "our DFT code", "energy_above_hull_meV_per_atom": 118, "magnetic_order": "none"}, "notes_on_the_results": {"notes": ["Within 1.5 eV of the Fermi level the density of states, per eV and atom and averaged over about 0.1 eV, is highest (0.71) at the lower end of that range. Within 1.5 eV of the Fermi level it is lowest (0.23) at +0.10 eV."]}, "run_times": {"this_property": ["Our DFT code, r²SCAN single point with density of states (15 atoms, 252 k-points, 1,452-point k-mesh for the density of states): 34 s on 16 vCPUs (AMD EPYC)."]}}